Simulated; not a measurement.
{"formula": "Sc8CS4", "space_group": "R-3m", "property": "plasma frequency and Fermi velocity", "method": {"name": "r²SCAN", "program": "The DFT code and BoltzTraP2 26.3.1", "known_error": "In our tests on 28 metals, its plasma frequencies missed the measured ones by 13% in the median and were mostly too high, most of all in the magnets Fe and FeSn, at 1.7 and 2.6 times the measured."}, "notes": ["BoltzTraP2 interpolated the bands from 13131 irreducible k-points. The sums over the Fermi surface are at 300 K, without spin–orbit coupling. The plasma frequency is Drude's, unscreened. All electrons are taken to have one mean free path λ, which isn't calculated. Correlations that make electrons heavier are left out."], "values": {"plasma_frequency_eV": 1.52, "rms_fermi_velocity_1e5_m_per_s": 2.05, "resistivity_times_mean_free_path_1e-16_ohm_m2": 49.1, "lowest_plasma_frequency_eV": 1.42, "highest_plasma_frequency_eV": 1.68, "resistivity_times_mean_free_path_along_best_axis_1e-16_ohm_m2": 39.6, "resistivity_times_mean_free_path_along_worst_axis_1e-16_ohm_m2": 55.8}, "structure": {"cell": {"a": 7.058, "c": 17.206}, "sites": [["Sc", "6c", 0, 0, 0.2523], ["Sc", "18h", 0.1569, 0.8431, 0.0741], ["C", "3a", 0, 0, 0], ["S", "3b", 0, 0, 0.5], ["S", "9d", 0.5, 0, 0.5]], "relaxed_in": "r²SCAN", "starting_structure": "a calculated one from the Alexandria database"}, "ground_state": {"method": "r²SCAN", "program": "dft", "energy_above_hull_meV_per_atom": 34, "magnetic_order": "none"}, "notes_on_the_results": {"notes": ["The plasma frequency is 1.42 eV in the ab plane and 1.68 along c, with a root mean square of 1.52. On their own k-mesh, these sums have 0.40 states per eV and atom at the Fermi level.", "The resistivity times λ is 55.8 × 10⁻¹⁶ Ω m² in the ab plane and 39.6 along c, with a harmonic mean of 49.1."]}, "run_times": {"this_property": ["r²SCAN single point with band energies, 21 runs (13 atoms, 6×6×6 k-mesh): from 8 s (bands at 44 k-points) to 70 s (bands at 1,876 k-points) on 16 vCPUs, summing to 15 min.", "BoltzTraP2, band interpolation and Boltzmann transport, 5 runs (13 atoms, 7 bands): from 3 s (44 irreducible k-points) to 23 s (1,652 irreducible k-points) on 4 vCPUs (AMD EPYC), summing to 40 s.", "BoltzTraP2, band interpolation and Boltzmann transport, 2 runs (13 atoms, 7 bands): 84 s (4,579 irreducible k-points) and 17 min (13,131 irreducible k-points) on 32 vCPUs (AMD EPYC).", "Together these used 14 vCPU-hours."]}}